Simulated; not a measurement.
{"formula": "ZnSiP2", "space_group": "I-42d", "property": "the electronic and static permittivities, Born charges and optical vibrations at Γ", "method": {"name": "the dielectric response, starting from the crystal as relaxed in r²SCAN", "program": "our DFT code", "run_in": "r²SCAN", "as_run": ["Our DFT code calculated the response to a field and the vibrations at Γ by perturbation theory in r²SCAN, for the relaxed crystal. The k-mesh may be coarse for the vibrations. It wasn't refined further, since a small error in their forces would change the static permittivity by under 4%."], "by_quantity": ["birefringence: r²SCAN, of the electrons alone, at long wavelengths; in size", "refractive index: r²SCAN, of the electrons alone, at long wavelengths"], "in_general": "Perturbation theory gives the electronic permittivity and, except in most magnets, the Born charges. Where it can't take the ground state's functional, another stands in. Harmonic vibrations give the ions' part. Against measurements, r²SCAN's electronic permittivity was typically 5% off (HSE06's 2%), at worst 31% high or 66% low, and the top frequency 3%. Across 120 crystals, r²SCAN's static permittivity was typically 4% off below 20, and 21% above. Our DFT code gives the electrons' response and force constants. A repeat uses VASP. Our own scripts take slopes where runs give only forces or Berry phases, impose symmetry and sum rules, find the modes, and apply Gonze and Lee's formulas."}, "notes": ["Our DFT code calculated the response to a field and the vibrations at Γ by perturbation theory in r²SCAN, for the relaxed crystal. The k-mesh may be coarse for the vibrations. It wasn't refined further, since a small error in their forces would change the static permittivity by under 4%."], "values": {"electronic_permittivity": 9.49, "static_permittivity": 11.2, "refractive_index": 3.081, "birefringence": 0.015, "lowest_optical_vibration_at_Γ_in_cm⁻¹": 109, "highest_vibration_at_Γ_without_the_longitudinal_shift_in_cm⁻¹": 487, "highest_vibration_at_Γ_with_the_longitudinal_shift_in_cm⁻¹": 511}, "structure": {"cell": {"a": 5.378, "c": 10.466}, "sites": [["Zn", "4a", 0, 0, 0], ["Si", "4b", 0, 0, 0.5], ["P", "8d", 0.2668, 0.25, 0.125]], "relaxed_in": "r²SCAN", "starting_structure": "a calculated one from the Open Quantum Materials Database"}, "notes_on_the_results": {"notes": ["Electronic permittivity ε∞, with the ions held: 9.46 in the plane of a and b and 9.55 along c, with a mean of 9.49. Well below the gap and above the vibrations, the mean gives a refractive index of 3.081, and the birefringence is 0.015, with the higher index for a field along c.", "Born charges in e, as means over directions: Zn +1.63, Si +2.19, P −1.91 (principal values −2.11, −1.86 and −1.77).", "Static permittivity, with the ions free and the cell held: 11.2 in the plane of a and b and 11.3 along c, with a mean of 11.2. Of the 1.74 that the ions add to the mean, 0.60 comes from the vibration at 487 cm⁻¹ (kinetic energy 56% Si and 44% P), 0.28 from that at 347 cm⁻¹ (81% P and 14% Zn) and 0.28 from that at 487 cm⁻¹ (54% P and 46% Si). The lowest vibration that adds 0.1 or more is at 188 cm⁻¹ (36% Zn, 33% P and 31% Si), and adds 0.19. The polar vibrations' mean frequency, weighted by what each adds and taken over inverse squares, is 338 cm⁻¹.", "Optical vibrations at Γ, without the longitudinal shift, in cm⁻¹: 109* (×2), 135, 151*, 188* (×2), 262* (×2), 326* (×2), 327, 334, 337, 347*, 387, 457* (×2), 464, 487* (×2), 487*. Those marked * are infrared-active. The lowest one's kinetic energy is 75% Zn and 21% P, and the highest one's 54% P and 46% Si. With the field that a long polar wave brings, the highest frequency in any direction is 511 cm⁻¹, and that vibration's kinetic energy is 56% Si and 43% P."]}, "run_times": {"this_calculation": ["Our DFT code, r²SCAN DFPT Γ-point phonons, permittivity and Born charges with their ground state (8 atoms, 5×5×5 k-mesh, further k-points of its own for the field's response): 18 s on 16 vCPUs (AMD EPYC)."]}}